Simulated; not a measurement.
{"material": "Fm-3m Co(110) on P4₂/mnm IrO₂(100)", "family": "joints between two conductors", "design": {"substrate": "IrO2", "film": "Co Fm-3m", "fit": 1}, "method": "One abrupt interface between two stoichiometric slabs in vacuum, at 0 K, with the film strained to the substrate. Indices are on the axes of each space group's standard setting. Each crystal was relaxed beforehand in r²SCAN+rVV10 in VASP. The learned potential PET-MAD ranked its faces and endings, and with D3 chose the arrangement, and but for magnetic metals and some other magnets set the film's thinning and inner displacements and each slab's far face, which DFT holds as they are. r²SCAN+rVV10 in our DFT code (PAW, 480 eV, dipole correction) relaxed up to 6 Å on each side of the interface, and the same atoms of each slab alone, for up to three pairs of endings. The values are those of the pair with the highest work of separation less the cost of its two cuts, which is the potential's less what the bare slabs gain in DFT.", "check_against_measurements": {"summary": "The works were compared with published values for 30 pairs. The 6 pairs of solid elements, whose values rest on estimated surface energies, were 0.27 J/m² off (root mean square), but the 24 of a metal on a carbide, nitride or boride, mostly measured as liquid drops and then raised by 28% (the median by which the solid metals' calculated surface energies exceed their liquids' measured surface tensions), were 1.3 J/m² too high on average, and their differences hardly beat predicting none (1.15 against 1.26 J/m²). The work functions of 41 faces, nearly all of elements, were 0.31 eV off, and 0.11 eV too low on average. Works between other compounds, and the distance, are unchecked. About a fifth of the library was added after this comparison: most of its magnets, ordered alloys and semimetals, every crystal of over 24 atoms, and those with Pr, Nd or a noble gas.", "properties": {"work of separation": {"bar": "missed, with an error in a change of 1.18 J/m², against a bar of 0.45 and 1.44 for predicting no change", "least_change_taken_as_resolved": "1.45 J/m²"}, "contact potential": {"bar": "missed, with an error in a change of 0.41 eV, against a bar of 0.30 and 0.82 for predicting no change", "least_change_taken_as_resolved": "0.45 eV"}}}, "warnings": ["Nothing tests how far the two crystals would react in time, or whether this interface could be grown. Other faces, endings or oxygen contents can give very different values."], "substrate": {"formula": "IrO2", "space_group": "P4_2/mnm", "lattice_lengths_A": [4.47, 4.47, 3.159], "face": "(100)", "cells_in_the_ending": 1, "outer_planes_before_relaxing": "O, Ir at 0.9 Å, O at 1.7 Å, O at 2.2 Å", "on_the_relaxed_bare_face": "each element's outermost atom lies at a depth of 0.0 Å for O and 0.9 Å for Ir", "bare_work_function_eV": 6.17}, "film": {"formula": "Co", "space_group": "Fm-3m", "lattice_lengths_A": [3.502, 3.502, 3.502], "face": "(110)", "cells_in_the_ending": 1, "outer_planes_before_relaxing": "Co, Co at 1.2 Å, Co at 2.5 Å", "note": "The lattice lengths are the unstrained crystal's, and the bare levels the strained film's.", "bare_work_function_eV": 4.5}, "fit": "3 cells of Co(110) on 2 of IrO₂(100), with [1-1-2] along [010], in 28.2 Å² and 66 atoms; the film is strained by +4.2% and +4.2% in the plane and −4.6% along its normal", "values": {"work_of_separation_J_per_m2": 3.12, "shortest_distance_across_A": 1.81, "contact_potential_eV": -1.68}, "standard_errors": {}, "definitions": {"work_of_separation_J_per_m2": "The energy to part the interface into two relaxed slabs, with the film still strained.", "shortest_distance_across_A": "The shortest distance between an atom of the substrate and one of the film.", "contact_potential_eV": "The film's work function less the substrate's, on the bare faces that join."}, "search": ["the learned potential PET-MAD, with D3's dispersion, relaxed 32 placings, and has a work of separation of 3.03 J/m² for this one", "IrO₂ ends, before relaxing and in one cell of its face, in O, Ir at 0.9 Å, O at 1.7 Å, O at 2.2 Å", "the potential has no spin, and was given Ni in place of Co", "in the search, ferromagnetic Co kept its bulk's structure throughout"], "other_endings": [], "bonding": "shortest distance across 1.81 Å (Co–O, the film's atom first); contacts within 1.17 times their covalent radii and 0.7 Å of both atoms' shortest: Co–O 7.1 per nm² at 1.81–1.84 Å, Co–Ir 3.5 per nm² at 2.42 Å", "structure": {"cell_A": [[0.0, 4.47, 0.0], [-6.318, 0.0, 0.0], [0.0, 0.0, 38.4]], "symbols": "O Ir O O Ir O O Ir O O Ir O O Ir O O Ir O O Ir O O Ir O O Ir O O Ir O O Ir O O Ir O Co Co Co Co Co Co Co Co Co Co Co Co Co Co Co Co Co Co Co Co Co Co Co Co Co Co Co Co Co Co", "substrate_atoms": 36, "positions_from_the_learned_potential_A": [[-3.16, 1.66, 6.68], [-1.58, 2.2, 7.68], [-3.16, 3.12, 8.53], [-1.58, 0.89, 9.08], [-3.16, 0.01, 9.92], [-1.58, 3.61, 10.79], [-3.16, 1.38, 11.31], [-1.58, 2.24, 12.18], [-3.16, 3.09, 13.03], [-1.58, 0.85, 13.56], [-3.16, 4.46, 14.42], [-1.58, 3.58, 15.25], [-3.16, 1.34, 15.83], [-1.59, 2.24, 16.67], [-3.16, 3.18, 17.42], [-1.59, 0.97, 18.16], [-3.15, 0.06, 18.99], [-1.59, 3.42, 19.58], [-0.0, 1.66, 6.68], [-4.74, 2.2, 7.68], [-0.0, 3.12, 8.53], [-4.74, 0.89, 9.08], [-6.32, 0.01, 9.92], [-4.74, 3.61, 10.79], [-0.0, 1.38, 11.31], [-4.74, 2.24, 12.18], [0.0, 3.09, 13.03], [-4.74, 0.85, 13.56], [-6.32, 4.46, 14.42], [-4.74, 3.58, 15.24], [-0.0, 1.33, 15.84], [-4.73, 2.24, 16.67], [-6.32, 3.18, 17.41], [-4.73, 0.98, 18.17], [-6.31, 0.0, 18.89], [-4.74, 3.51, 19.62], [-5.19, 0.39, 31.72], [-5.19, 2.62, 30.54], [-5.19, 0.39, 29.36], [-5.19, 2.62, 28.18], [-5.19, 0.39, 27.0], [-5.19, 2.62, 25.82], [-5.19, 0.39, 24.64], [-5.19, 2.62, 23.46], [-5.19, 0.39, 22.27], [-5.19, 2.62, 21.09], [-0.98, 1.88, 31.72], [-0.98, 4.11, 30.54], [-0.98, 1.88, 29.36], [-0.98, 4.11, 28.18], [-0.98, 1.88, 27.0], [-0.98, 4.11, 25.82], [-0.98, 1.88, 24.64], [-0.98, 4.11, 23.46], [-0.98, 1.88, 22.27], [-0.98, 4.11, 21.09], [-3.09, 3.37, 31.72], [-3.09, 1.13, 30.54], [-3.09, 3.37, 29.36], [-3.09, 1.13, 28.18], [-3.09, 3.37, 27.0], [-3.09, 1.13, 25.82], [-3.09, 3.37, 24.64], [-3.09, 1.13, 23.46], [-3.09, 3.37, 22.27], [-3.09, 1.13, 21.09]], "relaxed_positions_A": [[-3.16, 1.66, 6.68], [-1.58, 2.2, 7.68], [-3.16, 3.12, 8.53], [-1.58, 0.89, 9.08], [-3.16, 0.01, 9.92], [-1.58, 3.61, 10.79], [-3.16, 1.38, 11.31], [-1.58, 2.24, 12.18], [-3.16, 3.09, 13.03], [-1.58, 0.85, 13.56], [-3.15, 4.46, 14.41], [-1.57, 3.57, 15.24], [-3.14, 1.33, 15.83], [-1.57, 2.23, 16.66], [-3.14, 3.18, 17.39], [-1.54, 0.99, 18.16], [-3.1, 0.07, 18.97], [-1.54, 3.41, 19.55], [-0.0, 1.66, 6.68], [-4.74, 2.2, 7.68], [-0.0, 3.12, 8.53], [-4.74, 0.89, 9.08], [-6.32, 0.01, 9.92], [-4.74, 3.61, 10.79], [-0.0, 1.38, 11.31], [-4.74, 2.24, 12.18], [0.0, 3.09, 13.03], [-4.74, 0.85, 13.56], [-6.31, 4.46, 14.42], [-4.73, 3.57, 15.24], [0.02, 1.33, 15.84], [-4.71, 2.23, 16.67], [-6.29, 3.18, 17.39], [-4.69, 0.98, 18.17], [-6.26, -0.0, 18.89], [-4.67, 3.44, 19.57], [-5.2, 0.38, 31.81], [-5.2, 2.62, 30.63], [-5.2, 0.38, 29.45], [-5.2, 2.62, 28.26], [-5.2, 0.38, 27.08], [-5.2, 2.62, 25.85], [-5.21, 0.39, 24.63], [-5.23, 2.64, 23.43], [-5.28, 0.41, 22.18], [-5.27, 2.6, 21.06], [-0.98, 1.87, 31.81], [-0.98, 4.11, 30.63], [-0.98, 1.87, 29.45], [-0.98, 4.11, 28.26], [-0.98, 1.87, 27.08], [-0.99, 4.11, 25.87], [-1.0, 1.89, 24.64], [-1.02, 4.14, 23.47], [-1.06, 1.95, 22.22], [-1.13, 4.25, 21.13], [-3.09, 3.36, 31.81], [-3.09, 1.13, 30.63], [-3.09, 3.36, 29.45], [-3.09, 1.13, 28.26], [-3.09, 3.36, 27.08], [-3.09, 1.13, 25.86], [-3.1, 3.37, 24.64], [-3.13, 1.15, 23.46], [-3.18, 3.44, 22.25], [-3.16, 1.23, 21.09]], "largest_force_eV_per_A": 0.064}, "run_times": ["structure search with the learned potential PET-MAD and D3 (66 atoms): 153 s on 16 vCPUs (AMD EPYC).", "r²SCAN+rVV10 relaxation of a slab in our DFT code, 3 runs (30 to 66 atoms): 46 to 1,898 s each on 16 vCPUs (Intel Xeon).", "r²SCAN+rVV10 single point of a slab in our DFT code, 3 runs (30 to 66 atoms): 64 to 2,655 s each on 16 vCPUs (AMD EPYC, Intel Xeon)."]}